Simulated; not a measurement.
{"step": "Ti(CH3)2Cp2* → Ti(CH3)Cp2* + CH3*", "abbreviations": {"Cp": "cyclopentadienyl, C5H5"}, "face": "TiSi(210)", "about": "Part of a network of reactions for the thermal atomic layer deposition of TiSi on itself. The slab was cut from the crystal at rev-vdW-DF2's lattice (a = 6.520, b = 3.632, c = 4.994 Å), and is 8.2 Å thick, with its lowest 56% of atoms held and Si outermost. In rev-vdW-DF2 it had the lowest surface energy of 38 endings of 9 low-index faces that aren't polar, each in its smallest cell, at chemical potentials midway between those of the film's equilibria with its two neighbouring solids. In rev-vdW-DF2's tests of this slab with Cl, CO and an adatom, a finer k-mesh than the energies' moved an energy of adsorption by up to 0.005 eV (0.3%), a wider cell (where the site was the same) by 0.006 eV (0.4%), and more held layers by 0.03 eV (1.6%), where the percentages are of those energies' mean size.", "method": "Plane-wave PAW DFT in our DFT code. rev-vdW-DF2 made the structures and vibrations, from starts that learned potentials proposed, and r²SCAN+rVV10, optB88-vdW and RPBE are single points on those structures. optB88-vdW is close kin to rev-vdW-DF2, so their agreement shows little, and RPBE has no dispersion, so it binds large fragments too weakly. A star marks what is adsorbed. Each fragment is alone in its cell on a clean face, where a film that grows is crowded and rough. Energies are electronic, with no zero-point energy unless they say so. The slab is Ti64Si64, with its lowest 72 atoms held, in a cell of 1.95 nm² by 30 Å, with a dipole correction. Its k-mesh is 2×2 shifted for structures and 2×2 shifted for energies, which are extrapolated from a Gaussian smearing of 0.2 eV. Each energy had a search for lower electronic states. rev-vdW-DF2's also tested for a magnet, and the other methods have spin only where it found one. Wavenumbers are with the slab held still, so by the reduced mass the stretch of a bond to one of its atoms is too low, by up to about half where that atom is much the lighter. Reactants and products are each at their lowest found, and apart, from runs that aren't among those timed here. For a metal complex that any cycle doses, a whole silane, H2, O2, O3 and N2O, that is only among the forms in which it lands from the gas. Free molecules and solids were relaxed in rev-vdW-DF2 too, in cells and meshes of their own, and each method has one cutoff for them and the slab. Atoms count as bonded within 1.22 times the sum of their covalent radii plus 0.1 Å, and hollows of different stacking aren't told apart.", "search": "The learned potential PET-MAD began 18 scans and 40 guesses with the bonds half made, and refined the lowest, which it also tried at 24 other places. Another learned potential climbed from 32 copies of the lowest tops. DFT tried 3 of the lowest paths, and a lower one may exist. Moves between sites and conformers are taken to be faster than the step. One calculator jumped between all these structures, which is the likely cause of any warning on its trajectory's energy.", "known_errors": ["Against 15 barriers of small molecules on Ru, Rh, Ir and NiAl, derived from measurements (three are those of functionals that match molecular beams, one of them RPBE), the mean absolute error was 0.41 eV (46% of the mean size) in rev-vdW-DF2, 0.50 (55%) in r²SCAN+rVV10, 0.35 (39%) in optB88-vdW and 0.16 (18%) in RPBE. On average rev-vdW-DF2 put the 7 from the gas 0.56 eV (77%) too low, the 5 splittings on the surface 0.29 eV (31%) too low and the 3 recombinations 0.28 eV (22%) too high. In rev-vdW-DF2, 29 differences between them of over 0.2 eV (0.87 on average) were 58% off, and 86% had the right sign. So rev-vdW-DF2 missed our pass mark (0.2 eV and 25%, with differences under 50% off and 85% right in sign). RPBE met it. Trends between faces are barely tested. No measured case had a halogen, a precursor or a large ligand, or was on Mo or a silicide.", "In all 26 whole reactions that were checked against tabulated enthalpies (of metal halides, carbonyls and RuO₄), all four methods put the way from the gaseous precursor to the film too far uphill, by a mean 1.6 to 1.9 eV a molecule (47% to 57% of the mean size). Their spread doesn't show this error, and how it's shared among the steps is unknown.", "A random 162 steps were searched again on PET-MAD alone, about three times as hard and from another seed. In rev-vdW-DF2 its top was over 0.1 eV lower (about 14% of a typical barrier) in 24, and that much higher in 11. Only 10 of the lower ones were converged saddles that lead to the products, and those were at most 0.5 eV lower.", "As a test of the program alone, VASP made r²SCAN+rVV10 single points on the same structures for 1099 steps of smaller fragments without spin. Its barriers differed from our DFT code's by a mean 0.004 eV (0.6% of their mean size), and by at most 0.03."], "outcome": "In DFT a rough band between a minimum of the reactants and one of the products showed no saddle above both, so the top is the highest minimum on it.", "top_above_the_reactants_eV": {"rev-vdW-DF2": 0.48, "r²SCAN+rVV10": 0.35, "optB88-vdW": 0.44, "RPBE": 0.22, "range": "0.26 eV, 70% of their mean size (0.13 eV without RPBE)"}, "top_above_the_free_molecule_eV": {"rev-vdW-DF2": -0.6, "r²SCAN+rVV10": -0.78, "optB88-vdW": -0.74, "RPBE": 0.43, "range": "1.21 eV, 190% of their mean size (0.18 eV without RPBE)", "signs": "differ, but only by RPBE's"}, "reaction_energy_eV": {"rev-vdW-DF2": -0.55, "r²SCAN+rVV10": -0.5, "optB88-vdW": -0.41, "RPBE": 0.1, "range": "0.65 eV, 167% of their mean size (0.14 eV without RPBE)", "signs": "differ, but only by RPBE's"}, "rates": {"about": "By transition-state theory, at kT/h over the highest in free energy of the top and the two sides, with no tunnelling, diffusion or count of equivalent paths. Where two fragments meet, a constant is per site, and is to be multiplied by both coverages. The adsorbate's atoms vibrate harmonically on a rigid slab, with imaginary modes and those under 50 cm⁻¹ raised to that, which understates the entropy of what is loosely bound.", "°C": [200, 300, 400], "forward": {"rev-vdW-DF2_zero_point_change_to_the_top_eV": -0.09, "rev-vdW-DF2_prefactor_over_the_top_at_300_°C_per_s": "2.5e+14", "log10_rate_constant_per_s": {"rev-vdW-DF2": [10.0, 10.9, 11.6], "r²SCAN+rVV10": [11.4, 12.1, 12.5], "optB88-vdW": [10.5, 11.3, 11.9], "RPBE": [11.0, 11.1, 11.3], "range": [1.4, 1.2, 1.2], "range_without_RPBE": [1.4, 1.2, 0.9]}}, "backward": {"rev-vdW-DF2_zero_point_change_to_the_top_eV": -0.07, "rev-vdW-DF2_prefactor_over_the_top_at_300_°C_per_s": "4.2e+15", "log10_rate_constant_per_s": {"rev-vdW-DF2": [5.1, 7.1, 8.6], "r²SCAN+rVV10": [7.1, 8.8, 10.0], "optB88-vdW": [7.2, 8.8, 10.0], "RPBE": [13.0, 13.1, 13.1], "range": [7.9, 6.0, 4.5], "range_without_RPBE": [2.1, 1.7, 1.4]}}, "from_the_gas": {"about": "Of an ideal gas that is trapped at every collision, and then either leaves or takes this step, on 15 sites a nm².", "collisions_per_site_and_s_at_10_Pa": [5600.0, 5100.0, 4700.0], "log10_chance_per_collision": {"rev-vdW-DF2": [0.0, 0.0, 0.0], "r²SCAN+rVV10": [0.0, 0.0, 0.0], "optB88-vdW": [0.0, 0.0, 0.0], "RPBE": [-9.5, -8.8, -8.3], "range": [9.5, 8.8, 8.3], "range_without_RPBE": [0.0, 0.0, 0.0]}}}, "in_rev-vdW-DF2": {"apart": {"Ti(CH3)2Cp2*": "C to 1 Ti", "Ti(CH3)Cp2*": "Ti to 1 Si; C to 1 Ti; H to 1 Ti", "CH3*": "C to 1 Si and 2 Ti; H to 1 Ti"}, "along_the_path": {"before": {"eV_against_the_top_on_the_structures_mesh": -0.62, "parting_Ti1–C2_Å": 2.21, "bonded": "C to 1 Ti"}, "top": {"eV_against_the_top_on_the_structures_mesh": 0.0, "parting_Ti1–C2_Å": 4.24, "bonded": "C to 1 Ti (×2)"}, "after": {"eV_against_the_top_on_the_structures_mesh": 0.0, "parting_Ti1–C2_Å": 4.24, "bonded": "C to 1 Ti (×2)"}}, "at_the_top": {"bonds_to_the_slab_Å": {"C2–Ti(s)": [2.16], "C6–Ti(s)": [2.48]}, "own_bonds_Å": {"Ti1–C6": 2.17, "Ti1–C10": 2.38, "Ti1–C12": 2.37, "C10–C12": 1.42, "Ti1–C14": 2.34, "C12–C14": 1.42, "Ti1–C16": 2.34, "C14–C16": 1.42, "Ti1–C18": 2.35, "C10–C18": 1.42, "C16–C18": 1.42, "Ti1–C20": 2.34, "Ti1–C22": 2.36, "C20–C22": 1.42, "Ti1–C24": 2.37, "C22–C24": 1.42, "Ti1–C26": 2.36, "C24–C26": 1.42, "Ti1–C28": 2.35, "C20–C28": 1.42, "C26–C28": 1.42}, "bader_charge_e": -0.42, "bader_charges_e": {"Ti1": 1.56, "C2": -0.44, "C6": -0.56, "C10": -0.12, "C12": -0.14, "C14": -0.16, "C16": -0.14, "C18": -0.16, "C20": -0.16, "C22": -0.13, "C24": -0.15, "C26": -0.14, "C28": -0.14}, "work_function_eV": {"clean": 4.58, "with_it": 3.87}, "d_band_centre_of_the_bonded_atoms_when_clean_eV": 0.99, "moment_of_the_cell_μB": 0.9, "largest_move_of_a_slab_atom_Å": 0.29, "wavenumbers_cm-1": "31 33 40 48 52 58 64 75 95 122 141 180 191 207 246 262 275 299 327 347 383 418 429 486 505 574 589 595 597 600 713 775 786 794 804 815 821 827 829 830 833 853 881 887 904 910 1000 1005 1008 1009 1051 1053 1054 1058 1059 1120 1121 1248 1251 1304 1350 1352 1358 1359 1363 1366 1371 1419 1423 1426 1427 2731 2854 2955 2967 2998 3053 3096 3098 3117 3128 3132 3139 3139 3142 3152 3157", "structure_Å": "Ti1 0.00 0.00 4.11; C2 2.53 -2.68 2.03; H3 1.85 -1.89 2.40; H4 2.16 -3.65 2.38; H5 3.53 -2.50 2.45; C6 -0.84 0.68 2.23; H7 0.04 0.30 1.65; H8 -0.92 1.78 2.18; H9 -1.78 0.16 2.00; C10 -2.10 -1.08 4.38; H11 -3.00 -0.64 3.96; C12 -1.23 -1.98 3.71; H13 -1.35 -2.34 2.68; C14 -0.15 -2.29 4.58; H15 0.68 -2.95 4.35; C16 -0.37 -1.58 5.79; H17 0.28 -1.62 6.67; C18 -1.56 -0.82 5.66; H19 -1.99 -0.17 6.42; C20 0.82 1.97 5.06; H21 0.14 2.73 5.45; C22 1.33 1.90 3.73; H23 1.12 2.60 2.92; C24 2.19 0.78 3.64; H25 2.72 0.44 2.75; C26 2.22 0.15 4.91; H27 2.76 -0.76 5.16; C28 1.38 0.89 5.79; H29 1.19 0.67 6.84; Ti(s) 2.51 -2.48 -0.12; Ti(s) -1.03 1.01 -0.22"}}, "notes": ["Ti(CH3)2Cp2* is taken as it lands from the gas, with no full bond from its Ti to the slab. A form with one may be much lower, and may be the one in which it lands on another face.", "Whatever has over nine atoms other than H is in a wider cell than the rest. Each energy is taken against its own cell's clean slab.", "In RPBE the reactant lies above the free molecule at this structure, so that method's rates here mean little.", "The top's structure and vibrations were found without spin. Its single point has spin, which lowers it by 0.16 eV in rev-vdW-DF2."], "run_times": ["a search for a fragment's poses with the learned potential PET-MAD (157 atoms): 1,797 s on 16 vCPUs (AMD EPYC).", "a search for a step's saddles with the learned potential PET-MAD (157 atoms): 4,018 s on 16 vCPUs (Intel Xeon).", "rev-vdW-DF2 search for a saddle and its ends in our DFT code, with the learned potential PET-MAD choosing the steps, 2 runs (157 atoms): 3,160 to 4,357 s each on 16 vCPUs (AMD EPYC).", "rev-vdW-DF2 relaxation of a slab in our DFT code (128 atoms): 98 s on 16 vCPUs (AMD EPYC).", "rev-vdW-DF2 single point on a slab in our DFT code, with a search for lower electronic states, 3 runs (128 to 157 atoms): 55 to 1,069 s each on 16 vCPUs (AMD EPYC).", "r²SCAN+rVV10 single point on a slab in our DFT code, with a search for lower electronic states, 2 runs (128 to 157 atoms): 596 to 853 s each on 16 vCPUs (AMD EPYC, Intel Xeon).", "optB88-vdW single point on a slab in our DFT code, with a search for lower electronic states, 2 runs (128 to 157 atoms): 70 to 388 s each on 16 vCPUs (AMD EPYC).", "RPBE single point on a slab in our DFT code, with a search for lower electronic states, 2 runs (128 to 157 atoms): 221 to 251 s each on 16 vCPUs (AMD EPYC, Intel Xeon).", "searches for saddles and their ends with a learned potential, and not DFT (157 atoms): 48 s on one shared H100.", "rev-vdW-DF2 force constants of an adsorbate by finite differences in our DFT code, 5 runs (157 atoms): 1,517 to 3,327 s each on 16 vCPUs (AMD EPYC, Intel Xeon)."]}